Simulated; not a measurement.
{"step": "CH3C(CH)NCHC* → CH3C(CH)N* + CHC*", "face": "CoSi₂(111)", "about": "Part of a network of reactions for the thermal atomic layer deposition of CoSi2 on itself. The slab was cut from the crystal at rev-vdW-DF2's lattice (a = 5.349 Å), and is 10.7 Å thick, with its lowest 50% of atoms held and Si outermost. In rev-vdW-DF2 it had the lowest surface energy of 18 endings of 9 low-index faces that aren't polar, each in its smallest cell, at chemical potentials midway between those of the film's equilibria with its two neighbouring solids. In rev-vdW-DF2's tests of this slab with Cl, CO and an adatom, a finer k-mesh than the energies' moved an energy of adsorption by up to 0.02 eV (1.6%), a wider cell (where the site was the same) by 0.01 eV (1.2%), and more held layers by 0.09 eV (7.5%), where the percentages are of those energies' mean size.", "method": "Plane-wave PAW DFT in our DFT code. rev-vdW-DF2 made the structures and vibrations, from starts that learned potentials proposed, and r²SCAN+rVV10, optB88-vdW and RPBE are single points on those structures. optB88-vdW is close kin to rev-vdW-DF2, so their agreement shows little, and RPBE has no dispersion, so it binds large fragments too weakly. A star marks what is adsorbed. Each fragment is alone in its cell on a clean face, where a film that grows is crowded and rough. Energies are electronic, with no zero-point energy unless they say so. The slab is Co36Si72, with its lowest 54 atoms held, in a cell of 1.12 nm² by 27.5 Å, with a dipole correction. Its k-mesh is 2×2 shifted for structures and 3×3 shifted for energies, which are extrapolated from a Gaussian smearing of 0.2 eV. Each energy had a search for lower electronic states. rev-vdW-DF2's also tested for a magnet, and the other methods have spin only where it found one. Wavenumbers are with the slab held still, so by the reduced mass the stretch of a bond to one of its atoms is too low, by up to about half where that atom is much the lighter. Reactants and products are each at their lowest found, and apart, from runs that aren't among those timed here. Atoms count as bonded within 1.22 times the sum of their covalent radii plus 0.1 Å, and hollows of different stacking aren't told apart.", "search": "The learned potential PET-MAD began 18 scans and 40 guesses with the bonds half made, and refined the lowest, which it also tried at 24 other places. Another learned potential climbed from 32 copies of the lowest tops. DFT tried 3 of the lowest paths, and a lower one may exist. Moves between sites and conformers are taken to be faster than the step. One calculator jumped between all these structures, which is the likely cause of any warning on its trajectory's energy.", "known_errors": ["Against 15 barriers of small molecules on Ru, Rh, Ir and NiAl, derived from measurements (three are those of functionals that match molecular beams, one of them RPBE), the mean absolute error was 0.41 eV (46% of the mean size) in rev-vdW-DF2, 0.50 (55%) in r²SCAN+rVV10, 0.35 (39%) in optB88-vdW and 0.16 (18%) in RPBE. On average rev-vdW-DF2 put the 7 from the gas 0.56 eV (77%) too low, the 5 splittings on the surface 0.29 eV (31%) too low and the 3 recombinations 0.28 eV (22%) too high. In rev-vdW-DF2, 29 differences between them of over 0.2 eV (0.87 on average) were 58% off, and 86% had the right sign. So rev-vdW-DF2 missed our pass mark (0.2 eV and 25%, with differences under 50% off and 85% right in sign). RPBE met it. Trends between faces are barely tested. No measured case had a halogen, a precursor or a large ligand, or was on Mo or a silicide.", "A random 162 steps were searched again on PET-MAD alone, about three times as hard and from another seed. In rev-vdW-DF2 its top was over 0.1 eV lower (about 14% of a typical barrier) in 24, and that much higher in 11. Only 10 of the lower ones were converged saddles that lead to the products, and those were at most 0.5 eV lower.", "As a test of the program alone, VASP made r²SCAN+rVV10 single points on the same structures for 1099 steps of smaller fragments without spin. Its barriers differed from our DFT code's by a mean 0.004 eV (0.6% of their mean size), and by at most 0.03."], "outcome": "The top is a saddle that was converged on DFT's forces, with a negative curvature along its mode. DFT relaxations from its two sides gave the structures before and after it. Those could stop at 0.05 eV/Å, so either may be a shelf and no true minimum.", "top_above_the_reactants_eV": {"rev-vdW-DF2": 1.45, "r²SCAN+rVV10": 1.47, "optB88-vdW": 1.35, "RPBE": 1.32, "range": "0.15 eV, 11% of their mean size (0.12 eV without RPBE)"}, "reaction_energy_eV": {"rev-vdW-DF2": 0.23, "r²SCAN+rVV10": 0.05, "optB88-vdW": 0.22, "RPBE": 0.27, "range": "0.22 eV, 114% of their mean size (0.18 eV without RPBE)", "signs": "agree"}, "rates": {"about": "By transition-state theory, at kT/h over the highest in free energy of the top and the two sides, with no tunnelling, diffusion or count of equivalent paths. Where two fragments meet, a constant is per site, and is to be multiplied by both coverages. The adsorbate's atoms vibrate harmonically on a rigid slab, with imaginary modes and those under 50 cm⁻¹ raised to that, which understates the entropy of what is loosely bound.", "°C": [200, 300, 400], "forward": {"rev-vdW-DF2_zero_point_change_to_the_top_eV": -0.11, "rev-vdW-DF2_prefactor_over_the_top_at_300_°C_per_s": "6.7e+13", "log10_rate_constant_per_s": {"rev-vdW-DF2": [-0.5, 2.1, 3.9], "r²SCAN+rVV10": [-0.8, 1.9, 3.8], "optB88-vdW": [0.5, 3.0, 4.7], "RPBE": [0.8, 3.2, 4.9], "range": [1.6, 1.3, 1.1], "range_without_RPBE": [1.3, 1.1, 0.9]}}, "backward": {"rev-vdW-DF2_zero_point_change_to_the_top_eV": -0.05, "rev-vdW-DF2_prefactor_over_the_top_at_300_°C_per_s": "4.2e+13", "log10_rate_constant_per_s": {"rev-vdW-DF2": [1.0, 3.3, 4.9], "r²SCAN+rVV10": [-1.1, 1.6, 3.4], "optB88-vdW": [2.0, 4.1, 5.6], "RPBE": [2.8, 4.8, 6.2], "range": [3.9, 3.2, 2.8], "range_without_RPBE": [3.1, 2.5, 2.2]}}}, "in_rev-vdW-DF2": {"apart": {"CH3C(CH)NCHC*": "C to 1 Co and 1 Si (×2); N to 1 Si", "CH3C(CH)N*": "C to 1 Co and 1 Si; N to 1 Co and 1 Si", "CHC*": "C to 1 Co and 1 Si (×2)"}, "along_the_path": {"before": {"eV_against_the_top_on_the_structures_mesh": -1.45, "parting_C2–N4_Å": 1.42, "bonded": "C to 1 Co and 1 Si (×2); N to 1 Si"}, "top": {"eV_against_the_top_on_the_structures_mesh": 0.0, "parting_C2–N4_Å": 2.53, "bonded": "C to 1 Co and 1 Si (×2); N to 1 Si"}, "after": {"eV_against_the_top_on_the_structures_mesh": -0.33, "parting_C2–N4_Å": 3.55, "bonded": "C to 1 Co and 1 Si (×2); C to 1 Si; N to 1 Si"}}, "at_the_top": {"bonds_to_the_slab_Å": {"C1–Si(s)": [1.91], "C1–Co(s)": [1.99], "N4–Si(s)": [1.77], "C6–Si(s)": [1.89], "C6–Co(s)": [2.06]}, "own_bonds_Å": {"C1–C2": 1.24, "N4–C5": 1.29, "C5–C6": 1.47, "C5–C8": 1.51}, "bader_charge_e": -2.26, "bader_charges_e": {"C1": -0.6, "C2": -0.26, "N4": -1.48, "C5": 0.66, "C6": -0.84, "C8": 0.02}, "work_function_eV": {"clean": 5.15, "with_it": 4.43}, "d_band_centre_of_the_bonded_atoms_when_clean_eV": -1.26, "largest_move_of_a_slab_atom_Å": 0.17, "wavenumbers_cm-1": "70i 68 97 119 155 225 247 264 306 321 383 431 548 554 629 665 681 812 898 966 997 1131 1230 1339 1412 1425 1529 1835 2923 2940 2993 3045 3349", "structure_Å": "C1 0.00 0.00 1.23; C2 -0.01 0.40 2.41; H3 -0.13 0.67 3.44; N4 1.25 2.52 1.86; C5 2.43 2.94 2.20; C6 3.41 3.47 1.24; H7 4.05 4.26 1.68; C8 2.85 2.90 3.65; H9 2.02 2.59 4.29; H10 3.21 3.89 3.97; H11 3.69 2.19 3.77; Co(s) 0.75 0.30 -0.58; Si(s) -1.21 -0.87 0.04; Si(s) 0.79 2.54 0.15; Co(s) 2.68 3.65 -0.68; Si(s) 4.55 2.47 0.10"}}, "run_times": ["a search for a fragment's poses with the learned potential PET-MAD (119 atoms): 781 s on 16 vCPUs (AMD EPYC).", "a search for a step's saddles with the learned potential PET-MAD (119 atoms): 1,271 s on 16 vCPUs (AMD EPYC).", "rev-vdW-DF2 search for a saddle and its ends in our DFT code, with the learned potential PET-MAD choosing the steps (119 atoms): 922 s on 16 vCPUs (AMD EPYC).", "rev-vdW-DF2 relaxation of a slab in our DFT code (108 atoms): 32 s on 16 vCPUs (AMD EPYC).", "rev-vdW-DF2 single point on a slab in our DFT code, with a search for lower electronic states, 3 runs (108 to 119 atoms): 19 to 259 s each on 16 vCPUs (AMD EPYC).", "r²SCAN+rVV10 single point on a slab in our DFT code, with a search for lower electronic states, 2 runs (108 to 119 atoms): 115 to 172 s each on 16 vCPUs (AMD EPYC).", "optB88-vdW single point on a slab in our DFT code, with a search for lower electronic states, 2 runs (108 to 119 atoms): 45 to 54 s each on 16 vCPUs (AMD EPYC).", "RPBE single point on a slab in our DFT code, with a search for lower electronic states, 2 runs (108 to 119 atoms): 34 to 65 s each on 16 vCPUs (AMD EPYC).", "searches for saddles and their ends with a learned potential, and not DFT (119 atoms): 30 s on one shared H100.", "rev-vdW-DF2 force constants of an adsorbate by finite differences in our DFT code, 2 runs (119 atoms): 400 to 676 s each on 16 vCPUs (AMD EPYC)."]}